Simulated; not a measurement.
{"formula": "RbTiO(PO4)", "space_group": "Pna2_1", "property": "point defect", "of": {"defect": "C on O's site", "site": ["O", "4a", 0.1141, 0.8136, 0.5301]}, "method": {"name": "DD-RSH-CAM supercell at one k-point, with the atoms held where r²SCAN left them after a search in PBEsol, and corrected for its size", "program": "VASP 6.6.1, with our DFT code for the band gap and the permittivities, and pydefect 0.10.1 for the correction", "known_error": "Four deep acceptors' levels were 0.4 to 1.2 eV deeper than measured."}, "notes": ["The remaining notes are on the crystal's structure and ground state.", "In a wide-gap oxide of Ti, V, Nb, Ta, Mo or W, the gap in r²SCAN is typically 0 to 15% below the measured edge of absorption, by our tests."], "caution": "Some of these results are doubtful; see the notes after them.", "structure": {"cell": {"a": 12.981, "b": 6.525, "c": 10.551}, "sites": [["Rb", "4a", 0.1064, 0.1912, 0], ["Rb", "4a", 0.1165, 0.7828, 0.2487], ["Ti", "4a", 0.1287, 0.4986, 0.5675], ["Ti", "4a", 0.2466, 0.7622, 0.817], ["P", "4a", 0.0004, 0.3351, 0.3123], ["P", "4a", 0.1799, 0.0029, 0.5602], ["O", "4a", 0.0138, 0.4804, 0.4244], ["O", "4a", 0.0139, 0.5388, 0.6894], ["O", "4a", 0.095, 0.8035, 0.8337], ["O", "4a", 0.0978, 0.203, 0.292], ["O", "4a", 0.1133, 0.1922, 0.5887], ["O", "4a", 0.1141, 0.8136, 0.5301], ["O", "4a", 0.2208, 0.4589, 0.4306], ["O", "4a", 0.2227, 0.5511, 0.6837], ["O", "4a", 0.249, 0.4596, 0.1742], ["O", "4a", 0.2488, 0.5438, 0.9449]], "relaxed_in": "r²SCAN", "starting_structure": "a measured one from the Crystallography Open Database"}, "values": {"host_band_gap_eV": 6.95, "stable_charges": null, "transition_levels": [{"charges": "+4/+1", "above_valence_band_eV": 4.18, "below_conduction_band_eV": 2.76}, {"charges": "+1/-1", "above_valence_band_eV": null, "below_conduction_band_eV": null}, {"charges": "-1/-2", "above_valence_band_eV": null, "below_conduction_band_eV": null}]}, "ground_state": {"method": "r²SCAN", "program": "our DFT code", "energy_above_hull_meV_per_atom": 0, "magnetic_order": "none"}, "notes_on_the_results": {"notes": ["Charges from +4 to −2 were calculated, in a supercell of 128 atoms whose images lie 12.4 Å apart. There, at one mean-value k-point, away from Γ, VASP relaxed 24 defect structures with PBEsol, and then, with r²SCAN, the best at each charge that the defect held. A relaxation stops, often at its first step in the second functional, once it is predicted to gain under 4 meV more in the first or 8 meV in the second, and that gain is counted. One that runs out of steps may have up to 50 meV left. The size correction (after Kumagai and Oba) uses a static permittivity of 13 to 28 by axis. Of three sites it is on the one that is lowest at a charge of −2, by 0.23 and 0.54 eV in PBEsol. Its other charges were started only there, and on another site its levels may differ. Of the ten sites that O has, only three were calculated.", "VASP then ran DD-RSH-CAM on seven of the defect's structures and on the perfect cell, with the atoms held. Those are the states that were stable in r²SCAN or might become so, and the hybrid hasn't tested any other charge. The valence-band top is the perfect cell's highest level, moved by r²SCAN's step from its k-point to the true top, and the gap of 6.9 eV is DD-RSH-CAM's by our DFT code. DD-RSH-CAM's share of exact exchange falls from 100% at short range to 29% at long range, which is the inverse of the crystal's electronic permittivity, and is half way between at 0.4 Å. Where a band edge is made of d levels whose shell isn't full, DD-RSH-CAM's gap can be far too wide: by 1 to 3 eV in the monoxides from MnO to NiO (Liu et al., 2020, J. Phys.: Condens. Matter 32, 015502). In our tests it is 0.7 eV too wide in TiO₂, whose shell is empty, and in LiCoO₂, whose cobalt has no moment, it is 6.5 eV where HSE06 gives 4.2.", "The study in r²SCAN has these doubts. At a charge of −1, but for the move of the conduction-band bottom to HSE06's, electrons are bound hardly more deeply than in the perfect crystal, if at all, and may lie on the host. So that charge isn't counted. The closed shell at a charge of 0 came out unstable beside a stable open one, from whose structure it wasn't started. So a lower form or spin of it may have been missed, and its energy and levels aren't settled. That charge may be the lowest in mid-gap, so the energy there isn't settled. Whether a charge more negative than 0 is stable isn't known, since that turns on an energy that this method can't give. The hybrid ran only on its structures, so a level beside a charge of 0 and −1 isn't settled here either.", "As the Fermi level rises through the gap, the defect's charge seems to go from +4 to +1, then −1, then −2. (+4/+1) lies 4.18 eV above the valence-band top and 2.76 eV below the conduction-band bottom. It takes more than one electron at once (negative U), and there the charge +3 lies 2.06 eV higher and +2 lies 0.04 eV higher. (+1/−1) isn't settled, and came out 5.02 eV above the valence-band top and 1.93 eV below the conduction-band bottom. It takes more than one electron at once (negative U), and there the charge 0 lies 1.12 eV higher. (−1/−2) isn't settled, and came out 5.50 eV above the valence-band top and 1.44 eV below the conduction-band bottom.", "Counting from the valence-band top, the study from r²SCAN's energies, in HSE06's gap of 4.8 eV, has (+4/+1) at 2.89 eV; (+1/−1) at 3.61 eV; (−1/−2) at 3.96 eV. That puts (+4/+1) 1.89 eV, (+1/−1) 1.18 eV and (−1/−2) 0.82 eV below HSE06's conduction-band bottom. Not all of that study's levels are settled.", "At a charge of −2, it has 1 P at 1.63 Å and 1 Ti at 1.85 Å, where O had 1 P at 1.54 Å and 1 Ti at 2.10 Å. At a charge of −1, with one unpaired electron and 70% of the atoms' spin on one C, it has 1 P at 1.68 Å and 1 Ti at 1.97 Å, where O had 1 P at 1.54 Å and 1 Ti at 2.10 Å. At a charge of +1, with one unpaired electron and 60% of the atoms' spin on one C, it has 1 O at 1.38 Å and 1 Ti at 2.03 Å, where O had 1 P at 1.54 Å and 1 Ti at 2.10 Å (of which 1 P is now 1.77 Å away), and lies 0.7 Å off the site, and one O atom has moved 0.8 Å towards the defect's site. At a charge of +4, it has 2 O at 1.23 to 1.30 Å, where O had 1 P at 1.54 Å and 1 Ti at 2.10 Å (of which 1 Ti is now 3.00 Å away and 1 P is now 1.81 Å away), and lies 1.0 Å off the site, and 3 O atoms have moved 1.4 to 1.7 Å off their sites.", "At a charge of +4, DD-RSH-CAM leaves a force of 1.6 eV/Å, net of any in the perfect cell, on an atom, so that state might gain up to some tenths of an eV by relaxing.", "No charge more positive than +4 was calculated, though it may reach one, so a level may be missing. Only the nearest neighbours are listed, so longer bonds may be left out."]}, "run_times": {"this_property": ["Our DFT code, r²SCAN DFPT permittivity and Born charges with their ground state (64 atoms, 12 k-points, further k-points of its own for the field's response): 2.7 min on 16 vCPUs (Intel Xeon).", "Our DFT code, RPA@r²SCAN dielectric matrix at one q-point with its ground state (64 atoms, 2 k-points, 3,728 empty bands, 100 eV screening cutoff): 9.3 min on 16 vCPUs (Intel Xeon).", "Our DFT code, DD-RSH-CAM single point (64 atoms, 8 k-points): 3.7 min on 32 vCPUs (Intel Xeon).", "Our DFT code, r²SCAN single point (64 atoms, 12 k-points): 22 s on 4 vCPUs (AMD EPYC).", "Our DFT code, HSE06 single point (64 atoms, 8 k-points): 4.4 min on 32 vCPUs (Intel Xeon).", "Our DFT code, r²SCAN single point with band energies (64 atoms, 45 k-points, bands at 4 k-points): 23 s on 16 vCPUs (AMD EPYC).", "Our DFT code, r²SCAN DFPT Γ-point phonons, permittivity and Born charges with their ground state (64 atoms, 12 k-points, further k-points of its own for the field's response): 13 min on 16 vCPUs (Intel Xeon).", "pydefect, finite-size charge corrections, 33 runs: 2 to 3 s each on 4 vCPUs, summing to 73 s.", "Its runs, timed or not, include those on the perfect crystal, and the semilocal search for the defect's structures."]}}